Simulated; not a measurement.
{"formula": "YTe2", "space_group": "Immm", "property": "orbital make-up of the electronic states", "method": {"name": "r²SCAN+rVV10, with Löwdin's projections of the states", "program": "our DFT code", "known_error": "In our tests on 61 crystals, our DFT code and VASP agreed within 0.05 eV on a centre and 1 point on a share nine times in ten, but another choice of orbitals often changes a share by 10 to 60% of itself, and typically moves a centre by 0.1 eV, or by 0.3 for an early metal's d and 0.7 for a metal's p."}, "notes": ["Our DFT code projects the states on free atoms' orbitals, made orthogonal by Löwdin's method, and our own script averages over energy, so counts and shares are approximate.", "A shell's centre is the mean energy of the middle 80% of its filled states, over all its element's atoms, and its marks are the means around their 10% and 90% points. Its count includes its share of the bonds, so a formally empty shell has one too.", "Energies are from the Fermi level, and states are counted down to −17 eV. A shell may have gaps between its marks, so its centre is a mean and needn't be a level. Weight in a distant band can pull a mark far out, and the centre too.", "Densities of states are of both spins, and are converged to about 5%, except beside narrow peaks and in dips. Those at the Fermi level are averaged over about 0.1 eV, so beside a steep edge they take in its tail.", "The rest of the states lies in shells that aren't named, such as most elements' outer s, or in no orbital, as between the atoms. Most metals' empty p shells aren't projected on, so their neighbours' counts and shares take in part of that weight.", "The d shell of Y is wide enough to take in part of the neighbours' states, so its weight in the filled states and at the Fermi level can be too high.", "These states are calculated without spin–orbit coupling, which would split Te 5p."], "values": {"filled_shells": {"Y 4d": {"electrons_per_atom": 2.0, "centre_eV": null, "lower_mark_eV": null, "upper_mark_eV": -0.6}, "Te 5s": {"electrons_per_atom": 1.8, "centre_eV": -10.62, "lower_mark_eV": -12.1, "upper_mark_eV": -8.2}, "Te 5p": {"electrons_per_atom": 4.4, "centre_eV": -2.19, "lower_mark_eV": -4.3, "upper_mark_eV": -0.6}}, "states_at_the_fermi_level_per_eV_per_atom": 0.31, "mean_states_per_eV_per_atom_in_ranges_from_the_fermi_level": {"−1.5 to 0 eV": 0.88, "−0.3 to 0 eV": 0.49, "0 to 0.3 eV": 0.22, "0 to 1.5 eV": 0.14}, "shares_at_the_fermi_level_percent": {"Te 5p": 80, "Y 4d": 16, "Te 5s": 2, "the rest": 2}, "states_at_the_fermi_level_per_eV_per_atom_of_its_element": {"Y 4d": 0.15, "Te 5s": 0.009, "Te 5p": 0.37}}, "structure": {"cell": {"a": 4.217, "b": 5.999, "c": 14.413}, "sites": [["Y", "4i", 0, 0, 0.3614], ["Te", "4g", 0, 0.2506, 0], ["Te", "4j", 0.5, 0, 0.2097]], "relaxed_in": "r²SCAN+rVV10", "starting_structure": "a calculated one from the Alexandria database"}, "ground_state": {"method": "r²SCAN+rVV10", "program": "our DFT code", "energy_above_hull_meV_per_atom": 21, "magnetic_order": "none"}, "notes_on_the_results": {"notes": ["Part of Y 4d lies far down, among the s bands, which pull its lower mark down to −9.0 eV, and can pull its centre too, which comes out at −2.53 eV, so neither is given as a value.", "Within 1.5 eV of the Fermi level the density of states, per eV and atom and averaged over about 0.1 eV, is highest (1.19) at −1.00 eV. Within 1.5 eV of the Fermi level it is lowest (0.058) at +0.70 eV.", "The remaining notes are on the crystal's structure and ground state.", "Only estimates put some other structures of this formula higher, so one may still be lower. They rest on stored DFT results in our DFT code's r²SCAN and VASP's r²SCAN+rVV10, shifted by a fit to the scale of our DFT code's r²SCAN+rVV10. Only the shift depends on structures that a learned potential relaxed."]}, "run_times": {"this_property": ["Our DFT code, r²SCAN+rVV10 single point with density of states (6 atoms, 9×9×9 k-mesh, 16×16×16 k-mesh for the density of states): 43 s on 16 vCPUs (AMD EPYC)."]}}